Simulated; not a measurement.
{"formula": "K2Ti(O2)F4·H2O", "space_group": "P2_1/c", "property": "electric field gradients and quadrupole couplings", "method": {"name": "r²SCAN", "program": "dft", "known_error": "In our tests on 74 crystals, 83 quadrupole couplings of various elements lay typically 10% from the measured ones, and within 25% four times in five, though small ones can be far off."}, "notes": ["The gradients are for atoms at rest. Vzz is the tensor's principal value of largest size. A coupling is the size of eQVzz/h, for the isotope's tabulated quadrupole moment Q (Stone, IAEA, INDC(NDS)-0833, 2021). A site's number counts its element's sites in the structure's order.", "Our tests had no ²H. Where water or a CH₃, NH₃ or NH₄ group turns, a measured coupling is an average, and can be far smaller.", "The remaining notes are on the crystal's structure and ground state.", "In a wide-gap oxide of Ti, V, Nb, Ta, Mo or W, the gap in r²SCAN is typically 0 to 15% below the measured edge of absorption, by our tests."], "caution": "Some of these results are doubtful; see the notes after them.", "structure": {"cell": {"a": 5.976, "b": 14.224, "c": 8.445, "beta": 119.38}, "sites": [["K", "4e", 0.1932, 0.2124, 0.2887], ["K", "4e", 0.2367, 0.589, 0.7948], ["Ti", "4e", 0.4345, 0.598, 0.3664], ["O", "4e", 0.1634, 0.1318, 0.5924], ["O", "4e", 0.3319, 0.7181, 0.265], ["O", "4e", 0.3369, 0.7089, 0.4383], ["H", "4e", 0.0553, 0.0931, 0.4876], ["H", "4e", 0.2671, 0.0882, 0.6893], ["F", "4e", 0.0944, 0.5474, 0.2383], ["F", "4e", 0.2116, 0.1251, -0.0007], ["F", "4e", 0.4586, 0.5473, 0.5996], ["F", "4e", 0.4734, 0.5731, 0.1553]], "relaxed_in": "r²SCAN", "starting_structure": "a measured one from the Crystallography Open Database"}, "values": {"sites": {"K1": {"Vzz_1e21_V_per_m2": 0.49, "asymmetry": 0.67, "isotope": "39K", "quadrupole_coupling_size_MHz": 0.72, "highest_NQR_line_MHz": 0.386}, "K2": {"Vzz_1e21_V_per_m2": -0.59, "asymmetry": 0.76, "isotope": "39K", "quadrupole_coupling_size_MHz": 0.865, "highest_NQR_line_MHz": 0.473}, "Ti": {"Vzz_1e21_V_per_m2": 1.47, "asymmetry": 0.79, "Vzz_axis": "towards a neighbouring F", "isotope": "49Ti", "quadrupole_coupling_size_MHz": 8.8, "highest_NQR_line_MHz": 1.76}, "O1": {"Vzz_1e21_V_per_m2": -13.8, "asymmetry": 0.87, "isotope": "17O", "quadrupole_coupling_size_MHz": 8.52, "highest_NQR_line_MHz": 2.3}, "O2": {"Vzz_1e21_V_per_m2": 26.9, "asymmetry": 0.36, "isotope": "17O", "quadrupole_coupling_size_MHz": 16.7, "highest_NQR_line_MHz": 4.88}, "O3": {"Vzz_1e21_V_per_m2": 26.8, "asymmetry": 0.39, "isotope": "17O", "quadrupole_coupling_size_MHz": 16.6, "highest_NQR_line_MHz": 4.85}, "H1": {"Vzz_1e21_V_per_m2": 3.8, "asymmetry": 0.11, "isotope": "2H", "quadrupole_coupling_size_MHz": 0.263, "highest_NQR_line_MHz": 0.204}, "H2": {"Vzz_1e21_V_per_m2": 3.92, "asymmetry": 0.1, "isotope": "2H", "quadrupole_coupling_size_MHz": 0.271, "highest_NQR_line_MHz": 0.21}, "F1": {"Vzz_1e21_V_per_m2": 4.47, "asymmetry": 0.17}, "F2": {"Vzz_1e21_V_per_m2": 4.65, "asymmetry": 0.01}, "F3": {"Vzz_1e21_V_per_m2": 5.14, "asymmetry": 0.43}, "F4": {"Vzz_1e21_V_per_m2": 6.63, "asymmetry": 0.4}}}, "ground_state": {"method": "r²SCAN", "program": "dft", "energy_above_hull_meV_per_atom": 66, "magnetic_order": "none"}, "notes_on_the_results": {"notes": ["Where the asymmetry is near 1, Vzz's sign and axis say little."]}, "run_times": {"this_property": ["r²SCAN single point with electric field gradients (48 atoms, 72 k-points): 25 s on 16 vCPUs (AMD EPYC)."]}}